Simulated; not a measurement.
{"formula": "NdCoSb3", "space_group": "Pbcm", "property": "Bader charges", "method": {"name": "r²SCAN, with Bader's analysis of the density", "program": "our DFT code", "known_error": "In our tests on ten compounds of lanthanides with 4f in the core, our DFT code's charge on the lanthanide was 0.03 to 0.08 e higher than VASP's, and no other element's differed by more."}, "notes": ["Sites are numbered by element in the order of the structure's list, and are given only where an element's atoms differ by 0.05 e or more.", "A Bader charge is not an oxidation state: in a salt it's usually smaller, and in an alloy it also counts how the atoms share the space.", "Our own script averages the atoms' charges, and gives any maximum of the density on a bond between two like atoms of a non-metal or metalloid to those atoms.", "Electrons between the atoms, as in an electride, count as an atom's unless the density has a maximum there.", "The values leave out spin–orbit coupling.", "The remaining notes are on the crystal's structure and ground state.", "Nd is calculated as trivalent, with its 4f electrons held in the core, so their moment and levels are left out. Its PAW file is pslibrary's, regenerated with an added f projector that was set by agreement with VASP.", "r²SCAN puts the magnetic metals Cr, Fe and Co too low in energy beside many of their compounds, so one that has been made can seem unstable, most of all where that element is among its competing phases."], "caution": "The crystal's structure or ground state is in some doubt; see the notes after the results.", "values": {"mean_charges_e": {"Nd": 1.51, "Co": -0.23, "Sb": -0.43}, "charges_of_unlike_sites_e": {"Sb1": 0.11, "Sb2": -0.77, "Sb3": -0.77, "Sb4": 0.04, "Sb5": -0.58}, "mean_basin_volumes_Å3": {"Nd": 20.8, "Co": 13.5, "Sb": 28.2}}, "structure": {"cell": {"a": 12.819, "b": 6.135, "c": 12.098}, "sites": [["Nd", "4c", 0.2006, 0.25, 0], ["Nd", "4d", 0.1967, 0.723, 0.25], ["Co", "8e", 0.4043, 0.54, 0.6353], ["Sb", "4c", 0.473, 0.25, 0], ["Sb", "4c", 0.7173, 0.25, 0], ["Sb", "4d", 0.289, 0.2311, 0.25], ["Sb", "4d", 0.4446, 0.6125, 0.25], ["Sb", "8e", 0.0024, 0.5142, 0.6243]], "relaxed_in": "r²SCAN", "starting_structure": "a calculated one from the Materials Project"}, "ground_state": {"method": "r²SCAN", "program": "our DFT code", "energy_above_hull_meV_per_atom": 64, "magnetic_order_without_4f_moments": "antiferromagnetic", "kind_of_order_is_decided_in_this_method": false}, "notes_on_the_results": {"notes": ["The remaining notes are on the crystal's structure and ground state.", "The magnetic order is undecided, since the lowest states are too close to rank with confidence. DFT often gives a metal weak moments, outside its 4f shells, that the real one lacks, so this one's may not be real. In the real crystal, ordered 4f spins can induce such weak moments, and set their order."]}, "run_times": {"this_property": ["Our DFT code, r²SCAN single point with Bader charges (40 atoms, 108 k-points, spin-polarised): 17 min on 16 vCPUs (Intel Xeon)."]}}